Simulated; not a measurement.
{"formula": "InSiTe3", "space_group": "C2/m", "property": "relaxed structure and formation energy", "method": {"name": "r²SCAN+rVV10", "program": "dft", "known_error": "On layered crystals in our tests, it missed measured formation enthalpies by 0.08 eV per atom and volumes by 1.9% on average. Its competing phases and elements may have used any of our builds. Put on one zero, their energies agreed within 0.13 meV per atom in nine of ten, but about one magnetic run in fifty ended in another state."}, "notes": ["A learned potential took the relaxation's first steps, and DFT finished it. No distortion of lower symmetry was looked for, except any that an order of spins or orbitals brings, so the crystal may be unstable against one.", "The values with spin–orbit coupling rest on a further run, with no atom moved. All the others leave it out.", "The hull is built from a list of measured and predicted phases of these elements, in the same method. Most of those were relaxed by a learned potential and then loosely by DFT, which in a few left the potential's cell as it was.", "A label such as Te1 counts that element's sites, in the structure's order.", "The formation energy is relative to fcc In, diamond Si and trigonal Te.", "Without spin–orbit coupling, a narrow gap in r²SCAN+rVV10 of a compound of Sb, Te, Hg or Tl can be too wide as well as too narrow.", "With spin–orbit coupling a gap in r²SCAN+rVV10 is usually too narrow, so it needn't be nearer the real one than the gap without."], "caution": "Some of these results are doubtful; see the notes after them.", "structure": {"cell": {"a": 7.067, "b": 12.245, "c": 7.675, "beta": 107.58}, "sites": [["In", "4g", 0, 0.1669, 0], ["Si", "4i", 0.4477, 0, 0.8418], ["Te", "4i", 0.2461, 0, 0.2591], ["Te", "8j", 0.2449, 0.1696, 0.7413]], "relaxed_in": "r²SCAN+rVV10", "before_relaxation": {"source": "a calculated one from the Alexandria database", "space_group": "C2/m", "cell": {"a": 7.145, "b": 12.38, "c": 8.107, "beta": 106.84}, "sites": [["In", "4g", 0, 0.1667, 0], ["Si", "4i", 0.4504, 0, 0.8499], ["Te", "4i", 0.243, 0, 0.2469], ["Te", "8j", 0.2495, 0.1692, 0.7532]]}}, "values": {"formation_energy_eV_per_atom": -0.293, "energy_above_hull_meV_per_atom": 0, "cohesive_energy_eV_per_atom": 3.29, "band_gap_eV": 0.77, "gap_is_direct": false, "least_direct_gap_eV": 0.85, "density_g_per_cm3": 5.52, "volume_Å3_per_atom": 31.66, "magnetic_order": "none", "formation_energy_with_spin_orbit_eV_per_atom": -0.287, "band_gap_with_spin_orbit_eV": 0.63, "least_direct_gap_with_spin_orbit_eV": 0.84, "dimensions_of_bonding": 2, "is_polar": false, "nearest_neighbours_Å": {"Si–Si": 2.31, "Si–Te": 2.51, "In–Te": 3.0}, "neighbours": {"In": "6 Te (2 at 3.00 and 4 at 3.01 Å) [InTe₆ octahedron, angles 85 to 96°]", "Si": "1 Si at 2.31 Å and 3 Te at 2.51 Å [SiTe₃, with angles of 112°]", "Te1": "1 Si at 2.51 Å and 2 In at 3.01 Å", "Te2": "1 Si at 2.51 Å and 2 In at 3.00 and 3.01 Å"}, "lowest_mixture_of_other_formulas": [{"formula": "In2Te3", "space_group": "Cc", "share_of_atoms": 0.5, "formation_energy_eV_per_atom": -0.42, "structure_is_from": "our own calculations"}, {"formula": "Si2Te3", "space_group": "P1", "share_of_atoms": 0.5, "formation_energy_eV_per_atom": -0.097, "structure_is_from": "our own calculations"}], "energy_above_that_mixture_meV_per_atom": -35}, "notes_on_the_results": {"notes": ["Through its 6 Te, In shares edges with 3 In, and corners with 6 Si. Through its 3 Te, Si shares corners with 6 In.", "The strongest bonds, judged by their lengths, form layers, and the shortest contact between those is Te–Te at 4.21 Å.", "Another structure of this formula, one from the Materials Project in space group P-31m, lies 4 meV per atom below the crystal, which counts as a tie, and has nearly the same volume.", "No moments survive from a start with parallel spins.", "The band gap is indirect, from a point near k = (0.33, 1, −0.4) to a point near k = (0.61, 0, −0.4). At their nearest, the two edges' k-points lie 0.17 Å⁻¹ apart. The least direct gap lies at a point near k = (0.63, 0, −0.44). Here k is in the reciprocal axes of the conventional cell."]}, "run_times": {"relaxation_and_ground_state": ["The learned potential PET-MAD, first guess at the structure, which DFT may not use (10 atoms): 12 s on 4 vCPUs (Intel Xeon).", "r²SCAN+rVV10 single point, 2 runs (10 atoms): 9 s (36 k-points) and 16 s (30 k-points, spin-polarised) on 4 vCPUs (AMD EPYC).", "r²SCAN+rVV10 relaxation, 2 runs (10 atoms): 9 s (30 k-points, 7 steps) and 9 s (135 k-points, 2 steps) on 16 vCPUs (AMD EPYC).", "r²SCAN+rVV10 single point with band energies, 3 runs (10 atoms, 80 k-points): from 7 s (bands at 30 k-points) to 12 s (bands at 131 k-points) on 16 vCPUs (AMD EPYC), summing to 28 s.", "r²SCAN+rVV10+SOC single point with band energies, 2 runs (10 atoms, 36 k-points): 11 s (bands at 12 k-points) and 16 s (with a search for the band edges over many further k-points) on 16 vCPUs (AMD EPYC).", "Together these used 22 vCPU-minutes."]}}